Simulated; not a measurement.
{"formula": "Mn2VAl", "space_group": "Fm-3m", "property": "relaxed structure and ground state", "method": {"name": "MS2", "program": "VASP 6.6.1", "in_general": "The crystal is relaxed with density functional theory in VASP, a plane-wave PAW code, using MS2, a meta-GGA functional, with spin. DFT starts from a learned potential's guess (PET-MAD or PET-OMat) where that lies near the starting structure, and from the starting structure too where the guess goes far. A few collinear magnetic orders are tried wherever a moment survives, and the relaxation keeps the starting symmetry unless such an order lowers it. All this is at 0 K, for perfectly ordered crystals, without zero-point energy, spin–orbit coupling, a Hubbard U or long-range dispersion forces. VASP gives the energies, forces and stresses, and our own optimiser moves the atoms and the cell, with the stress corrected for the finite cutoff. In our tests, runs on one structure settled in states up to 0.17 eV per atom apart, and volumes were up to 8% too small.", "caveats": ["In our tests on magnetic metals, MS2's runs in VASP on one structure settled in states up to 0.17 eV per atom apart."]}, "structure": {"cell": {"a": 5.788}, "sites": [["Mn", "8c", 0.25, 0.25, 0.25], ["V", "4a", 0, 0, 0], ["Al", "4b", 0.5, 0.5, 0.5]], "relaxed_in": "MS2", "starting_structure": "a calculated one from the Materials Project", "before_relaxation": {"space_group": "Fm-3m", "cell": {"a": 6.061}, "sites": [["Mn", "8c", 0.25, 0.25, 0.25], ["V", "4a", 0, 0, 0], ["Al", "4b", 0.5, 0.5, 0.5]]}}, "values": {"volume_Å3_per_atom": 12.12, "density_g_per_cm3": 6.43, "formation_energy_eV_per_atom": -0.382, "band_gap_eV": 0.0, "magnetic_order": "ferrimagnetic", "net_spin_moment_μB_per_formula_unit": 2.0, "largest_atomic_spin_moment_μB": 1.51}, "notes_on_the_results": {"notes": ["Relaxed Mn₂VAl: space group Fm-3m, 4 atoms in the primitive cell, 12.12 Å³ per atom, 6.43 g/cm³", "Neighbours: Mn has 4 Al at 2.51 Å, 4 V at 2.51 Å and 6 Mn at 2.89 Å. V has 8 Mn at 2.51 Å and 6 Al at 2.89 Å. Al has 8 Mn at 2.51 Å and 6 V at 2.89 Å.", "Formation energy: −0.382 eV per atom, from antiferromagnetic distorted δ-Mn (space group I4/mmm, not its usual form), bcc V (space group Im-3m) and fcc Al (space group Fm-3m).", "Magnetism: ferrimagnetic, with a net moment of 2.00 μB per formula unit (μ₀M = 0.481 T). Spins are opposed in all of the Mn–V pairs at 2.51 Å and in none of the Mn–Mn pairs at 2.89 Å. The moments within atomic spheres, whose radii are about 0.4 of each atom's shortest bond and so grow with it, are Mn 1.51, V −1.00 μB.", "This is the lowest state found from 12 collinear starts (one more did not converge). On the structure relaxed from parallel spins, rougher runs with fewer k-points give the states these energies in meV per Mn or V atom, by the share of pairs that are opposed: this order (all of Mn–V at 2.51 Å and none of Mn–Mn at 2.89 Å), 0; 3/4 of Mn–V at 2.51 Å and half of Mn–Mn at 2.89 Å (1.1 μB on Mn and 0.4 μB on V), +128; 2/3 of Mn–Mn at 2.89 Å (1.1 μB on Mn and no moment on V), +145. Some spins of a parallel start turned over by themselves, so there is no relaxed parallel state to compare with. The list leaves out further states, from +163 up.", "Band gap (MS2): none, so it is a metal. The density of states at the Fermi level, averaged over about 0.1 eV, is 0.62 per eV per atom. Its spin polarisation is 100%, in favour of the minority spin. It is a half-metal: the majority spin has a gap of 1.08 eV, with the Fermi level 0.31 eV above the gap's lower edge."]}, "run_times": {"this_calculation": ["VASP, MS2 single point, 13 runs (light settings): from 48 s (4 atoms, 8×8×8 k-mesh) to 26 min (8 atoms, 256 k-points, spin-polarised) on 4 vCPUs, summing to 1.9 h.", "The learned potential PET-OMat, finite-difference Hessian to precondition DFT's relaxation, 5 runs: from 7 s to 12 s (both of those: 4 atoms) on 4 vCPUs (AMD EPYC), summing to 53 s.", "VASP, MS2 relaxation, 5 runs (spin-polarised): from 3.7 min (4 atoms, 432 k-points, 3 steps) to 20 min (4 atoms, 13×13×13 k-mesh, 3 steps) on 16 vCPUs (AMD EPYC), summing to 53 min.", "VASP, MS2 single point, with its SCF unconverged, 2 runs (8 atoms, 216 k-points, spin-polarised, light settings): 2.5 to 2.8 h each on 4 vCPUs (AMD EPYC).", "VASP, check of an input that wasn't run, unfinished: 2 s on 4 vCPUs (AMD EPYC).", "VASP, MS2 single point with band energies (4 atoms, 13×13×13 k-mesh, bands at 107 k-points, spin-polarised): 6.6 min on 16 vCPUs (AMD EPYC).", "Together these used 45 vCPU-hours."]}}